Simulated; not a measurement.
{"reaction": "CoCp(CO)2 + H2O → Co(OH)(CO)2 + CpH", "what": "Exchange of Cp in dicarbonyl(cyclopentadienyl)cobalt with H2O, in the gas", "ligands": {"Cp": "cyclopentadienyl", "CO": "carbonyl", "OH": "hydroxo"}, "about": "Each species is calculated as one uncharged molecule in vacuum, in its lowest form found, whatever its form in a real solid, liquid or vapour. Molecules are chosen to fill series, and some have never been made.", "series": ["Exchange of Cp in CoCp(CO)2 with a co-reactant, in the gas"], "method": {"program": "The DFT code, in Gaussian basis sets, with all electrons and scalar relativity (X2C).", "structures": "Shapes, conformers and spins were searched with the learned potential OrbMol-v2. The lowest few of each spin were then relaxed in PBE0-D3(BJ), which also gave the harmonic vibrations. That used x2c-TZVPPall on C and H, and the energies' basis on other atoms.", "energies": "Single points on those structures, each with a search for lower electronic states, in x2c-TZVPPall (quadruple zeta from K on) with added diffuse functions, and with no counterpoise correction. Open shells are unrestricted, and so is a singlet where that lowers it. Each species has the spin that is lowest in ωB97M-V, which is the main method. ωB97M(2) is a double hybrid. Its second-order term can fail badly for a partly filled d shell, above all in the first row.", "CCSD(T)": "On restricted Hartree–Fock orbitals, in x2c-TZVPPall, plus MP2's change on going to x2c-QZVPPall with added diffuse functions. Hf to Hg instead have cc-pwCVTZ-PP and cc-pwCVQZ-PP, with core potentials. The valence is correlated, with any shells just under it, and the rest is frozen. It isn't extrapolated to a complete basis.", "thermal_terms": "An ideal gas at 1 bar, of rigid rotors with PBE0-D3(BJ)'s unscaled harmonic vibrations. The entropy of modes under about 100 cm⁻¹ is damped by Grimme's formula. Only one conformer counts, so entropies and free energies of floppy molecules are rough. All the methods share these terms, and the spin–orbit shift.", "charges_and_bond_orders": "Intrinsic charges and spin populations come from the DFT code's own form of intrinsic atomic orbitals, and bond orders are Wiberg–Mayer indices in similar orbitals.", "spin_orbit_coupling": "Only degenerate radicals' first-order lowering is counted, from their PBE0 orbitals, or for a free atom from the DFT code's built-in PBE atom."}, "check_against_measurements": "This reaction counts as unchecked, as the check had too few cases like it. On 30 measured exchange enthalpies (nearly all the mean, per ligand, of replacing all of a centre's halides, methyls or hydrides with HF or water), ωB97M-V is off by a mean of 5 kJ/mol (11%), and passes the marks that were set beforehand.", "check_of_the_search": "Of 139 random reactions that were searched again, with 2.5 times the effort and other random starts, 0 of 263 species and 2 of 32 saddles came out over 4 kJ/mol lower. The largest fall in a barrier was 41 kJ/mol (13%). The reaction enthalpies moved by a mean of 0.1 kJ/mol (0.04%). That leaves out 1 whose repeat hadn't ended.", "doubts": ["Some of these results are doubtful; see the notes after them."], "products_less_reactants": {"enthalpy_at_298_K_kJ_per_mol": {"ωB97M-V": 141.2, "PBE0-D3(BJ)": 149.4, "r²SCAN-D4": 183.0, "ωB97M(2)": 339.4, "CCSD(T)": 218.4}, "agreement": "The 5 values agree on its sign. They span 198 kJ/mol, or 140% of ωB97M-V's.", "its_parts_kJ_per_mol": {"ωB97M-V electronic energy": 149.5, "spin–orbit shift": 0.0, "PBE0-D3(BJ) zero-point energy": -9.5, "heating to 298 K": 1.1}, "PBE0-D3(BJ)_entropy_at_298_K_J_per_mol_K": 69, "ωB97M-V_Gibbs_energy_at_1_bar_kJ_per_mol": {"298 K": 121, "500 K": 107, "700 K": 93}, "D3(BJ)_dispersion's_part_of_PBE0's_value_kJ_per_mol": 9.4}, "barrier": {"path": "One step, in the reactant's spin, in which one molecule of the co-reactant binds to the centre, and passes a hydrogen to the leaving ligand's donor atom. No other mechanism was searched, and one may be faster. No saddle in the product's spin was searched, nor the crossing to it, so the real rate may be higher or lower by powers of ten. Any complex of the two reactants isn't calculated here. Where a Lewis acid meets a base such as NH3 or H2O, the barrier from their complex can be higher by 100 kJ/mol or more.", "search": "It's the lowest found in 16 tries with the learned potential OrbMol-v2, refined in PBE0-D3(BJ). Only the potential's own saddle, which lies close by, was followed downhill to both sides.", "check_against_measurements": "This kind of step is unchecked, as the check had no such case. A check on 9 measured activation energies (of β-hydride elimination from alkyls of B, Al and Ga, and of the decay of SiH4, Si2H6 and GeH4) missed its marks, as only 5 gave a saddle in PBE0. With ωB97M-V added for such saddles, 9 of the same cases give one, and ωB97M-V is off by a mean of 10 kJ/mol (6.3%), and most on Si2H6, whose saddle lies under its products. Its changes between like molecules are 83% off, and too few are clear for a verdict.", "notes": ["The saddle is a singlet, and leads to products of that spin or to their complex. Reaching the triplet product needs a change of spin, and a saddle in that spin may lie lower."], "from_the_separate_reactants_to_the_saddle_without_tunnelling": {"enthalpy_at_298_K_kJ_per_mol": {"ωB97M-V": 165.3, "PBE0-D3(BJ)": 153.4, "r²SCAN-D4": 145.2, "ωB97M(2)": 208.2, "CCSD(T)": 179.3}, "agreement": "The 5 values agree on its sign. They span 63 kJ/mol, or 38% of ωB97M-V's.", "its_parts_kJ_per_mol": {"ωB97M-V electronic energy": 174.8, "spin–orbit shift": 0.0, "PBE0-D3(BJ) zero-point energy": -5.4, "heating to 298 K": -4.1}, "PBE0-D3(BJ)_entropy_at_298_K_J_per_mol_K": -144, "ωB97M-V_Gibbs_energy_at_1_bar_kJ_per_mol": {"298 K": 208, "500 K": 239, "700 K": 269}, "D3(BJ)_dispersion's_part_of_PBE0's_value_kJ_per_mol": -9.7}, "saddle_in_PBE0-D3(BJ)": {"imaginary_wavenumber_cm⁻¹": 804, "breaking": [{"bond": "O–H", "length_Å": 1.369, "order": 0.29}, {"bond": "Co–C", "length_Å": 3.149, "order": 0.03}], "forming": [{"bond": "C–H", "length_Å": 1.258, "order": 0.51}, {"bond": "Co–O", "length_Å": 1.857, "order": 0.4}], "moving_hydrogen's_intrinsic_charge_e": 0.3, "centre's_intrinsic_charge_e": 0.63, "atoms_Å": "Co 0.000 0.000 0.000; C -2.298 1.258 -1.748; C -1.817 1.648 -0.442; C -2.152 0.647 0.462; C -2.933 -0.351 -0.238; C -3.078 0.046 -1.529; H -2.537 1.990 -2.510; H -1.325 2.582 -0.209; H -2.128 0.749 1.536; H -3.321 -1.256 0.207; H -3.587 -0.503 -2.309; C 1.468 -0.891 -0.061; O 2.435 -1.490 -0.102; C 0.072 -0.013 1.719; O 0.151 -0.027 2.857; O -0.002 0.151 -1.851; H -1.228 0.704 -2.108; H 0.344 -0.576 -2.371"}}, "rates": {"method": "Transition-state theory for this one path, with no tunnelling or recrossing, for a free precursor molecule in 100 Pa of the co-reactant. It's capped where the step or its reverse would outrun the collisions of hard spheres 5 Å across. Where the two bind by over about 90 kJ/mol, most of the precursor can be held as their complex, and reacts more slowly than this. No saddle in the product's spin was searched, nor the crossing to it, so the real rate may be higher or lower by powers of ten. It's the forward rate alone, in the high-pressure limit, so a small molecule at a reactor's pressure can be far slower, and a surface far faster. The rates aren't checked against measurements, and an error of 10 kJ/mol changes one 8-fold at 300 °C. The methods share their entropies, whose error can be tenfold too, and isn't in the spread.", "200 °C": {"log10_of_the_rate_per_s": {"ωB97M-V": -15.9, "PBE0-D3(BJ)": -14.6, "r²SCAN-D4": -13.7, "ωB97M(2)": -27.1, "CCSD(T)": -17.4}, "spread_across_methods_in_powers_of_ten": 13.4, "in_ωB97M-V": {"set_by": "the saddle", "ΔH_kJ_per_mol": 166, "log10_of_the_prefactor_of_exp(−ΔH/RT)_per_s": 2.4}}, "300 °C": {"log10_of_the_rate_per_s": {"ωB97M-V": -12.7, "PBE0-D3(BJ)": -11.6, "r²SCAN-D4": -10.8, "ωB97M(2)": -20.6, "CCSD(T)": -13.9}, "spread_across_methods_in_powers_of_ten": 9.8, "in_ωB97M-V": {"set_by": "the saddle", "ΔH_kJ_per_mol": 166, "log10_of_the_prefactor_of_exp(−ΔH/RT)_per_s": 2.5}}, "400 °C": {"log10_of_the_rate_per_s": {"ωB97M-V": -10.4, "PBE0-D3(BJ)": -9.5, "r²SCAN-D4": -8.8, "ωB97M(2)": -16.1, "CCSD(T)": -11.5}, "spread_across_methods_in_powers_of_ten": 7.3, "in_ωB97M-V": {"set_by": "the saddle", "ΔH_kJ_per_mol": 167, "log10_of_the_prefactor_of_exp(−ΔH/RT)_per_s": 2.6}}}, "species": [{"species": "CoCp(CO)2", "name": "dicarbonyl(cyclopentadienyl)cobalt", "formula": "C7H5CoO2", "spin": "singlet", "spins_tried": ["singlet", "triplet"], "starts_relaxed": {"by the learned potential": 50, "by DFT, until clearly higher": 2}, "in_PBE0-D3(BJ)": {"bonds_to_the_centre": [{"ligand": "Cp", "count": 1, "binds": "by 5 of its 5 possible donor atoms", "distances_Å": {"Co–C": [2.056, 2.057, 2.091, 2.091, 2.095]}, "sum_of_those_bonds'_orders": 1.05, "ligand's_intrinsic_charge_e": -0.39}, {"ligand": "CO", "count": 2, "distances_Å": {"Co–C": 1.723}, "bond_order": 0.96, "relaxed_force_constant_N_per_m": 355, "ligand's_intrinsic_charge_e": -0.13}], "angles_degrees": {"C–Co–C": [92], "C–Co–Cp": [134]}, "centre's_charge_e": {"intrinsic": 0.65, "Bader": 0.6}, "dipole_moment_D": 2.56, "highest_filled_level_eV": -6.1, "orbital_gap_eV": 5.17, "zero_point_energy_kJ_per_mol": 269.0, "entropy_at_298_K_J_per_mol_K": 398, "strongest_harmonic_infrared_bands_[cm⁻¹,km/mol]": [[593, 52], [654, 51], [834, 55], [2087, 944], [2136, 938]], "atoms_Å": "Co 0.000 0.000 0.000; C -1.150 1.119 -1.347; C -1.417 1.490 -0.008; C -1.942 0.355 0.690; C -1.950 -0.727 -0.202; C -1.431 -0.263 -1.454; H -0.755 1.755 -2.122; H -1.272 2.471 0.416; H -2.244 0.336 1.725; H -2.260 -1.736 0.017; H -1.298 -0.868 -2.337; C 1.100 -1.248 -0.450; O 1.823 -2.078 -0.754; C 1.120 0.678 1.120; O 1.857 1.135 1.864"}}, {"species": "H2O", "name": "water", "formula": "H2O", "smiles": "O", "spin": "singlet"}, {"species": "Co(OH)(CO)2", "name": "dicarbonyl(hydroxo)cobalt", "formula": "C2HCoO3", "spin": "triplet", "⟨S²⟩_in_ωB97M-V": 2.056, "spins_tried": ["singlet", "triplet"], "electronic_energies_of_other_low_spins_over_this_one_kJ_per_mol": {"broken-symmetry singlet (a mixture of spins, with ⟨S²⟩ = 0.57 in ωB97M-V)": {"ωB97M-V": 35.7, "PBE0-D3(BJ)": 30.6, "r²SCAN-D4": 12.9, "ωB97M(2)": -38.4}}, "starts_relaxed": {"by the learned potential": 50, "by DFT, until clearly higher": 10}, "in_PBE0-D3(BJ)": {"bonds_to_the_centre": [{"ligand": "OH", "count": 1, "distances_Å": {"Co–O": 1.788}, "bond_order": 0.54, "relaxed_force_constant_N_per_m": 316, "ligand's_intrinsic_charge_e": -0.64}, {"ligand": "CO", "count": 2, "distances_Å": {"Co–C": 1.849}, "bond_order": 0.71, "relaxed_force_constant_N_per_m": 189, "ligand's_intrinsic_charge_e": -0.15}], "angles_degrees": {"C–Co–C": [100], "C–Co–O": [130]}, "centre's_charge_e": {"intrinsic": 0.95, "Bader": 0.97}, "centre's_intrinsic_spin_population": 2.0, "dipole_moment_D": 1.87, "highest_filled_level_eV": -6.88, "orbital_gap_eV": 4.52, "zero_point_energy_kJ_per_mol": 72.5, "entropy_at_298_K_J_per_mol_K": 382, "strongest_harmonic_infrared_bands_[cm⁻¹,km/mol]": [[587, 132], [680, 66], [2120, 1180], [2186, 390], [3939, 71]], "atoms_Å": "Co 0.000 0.000 0.000; O -1.660 0.334 0.575; H -1.877 0.678 1.440; C 1.165 1.075 -0.953; O 1.868 1.752 -1.529; C 0.970 -1.574 0.024; O 1.553 -2.546 0.057"}}, {"species": "CpH", "name": "cyclopentadiene", "formula": "C5H6", "smiles": "C1=CCC=C1", "spin": "singlet"}], "notes_on_the_results": {"doubts": ["ωB97M-V's reaction energy is 77 kJ/mol below CCSD(T)'s 227 (both electronic), so the main value is unsure.", "The reaction energy by ωB97M(2) lies 156 kJ/mol outside the range of ωB97M-V, PBE0-D3(BJ) and r²SCAN-D4. Either side may be wrong, as where one determinant describes a species badly.", "The barrier by ωB97M(2) lies 43 kJ/mol outside the range of ωB97M-V, PBE0-D3(BJ) and r²SCAN-D4. Either side may be wrong, as where one determinant describes a species badly.", "The methods disagree on the spin of Co(OH)(CO)2: the broken-symmetry singlet (a mixture of spins, with ⟨S²⟩ = 0.57 in ωB97M-V) is lower in ωB97M(2). Every value is for the triplet.", "CCSD(T) is unsure for CoCp(CO)2, whose T1 diagnostic is 0.043.", "CCSD(T) is unsure for Co(OH)(CO)2, whose T1 diagnostic is 0.040.", "CCSD(T) is unsure for the saddle, whose T1 diagnostic is 0.042."]}, "run_times": ["search over shapes, conformers and spins, with the learned potential OrbMol-v2, 4 runs (3 to 15 atoms): 13 to 89 s each on 4 vCPUs (AMD EPYC, Intel Xeon).", "PBE0-D3(BJ) relaxations and vibrations, in the DFT code (15 atoms): 288 s on 8 vCPUs (AMD EPYC).", "single points in four functionals, with PBE0's charges and bond orders, in the DFT code, 2 runs (15 to 18 atoms): 300 to 462 s each on 8 vCPUs (AMD EPYC).", "PBE0-D3(BJ) relaxations and vibrations, in the DFT code, 3 runs (3 to 11 atoms): 7 to 1,510 s each on 4 vCPUs (AMD EPYC).", "single points in four functionals, with PBE0's charges and bond orders, in the DFT code, 4 runs (3 to 11 atoms): 13 to 212 s each on 4 vCPUs (AMD EPYC).", "CCSD(T) in a triple-zeta basis, and MP2 in a quadruple-zeta one, in the DFT code (15 atoms): 479 s on 16 vCPUs (AMD EPYC).", "CCSD(T) in a triple-zeta basis, and MP2 in a quadruple-zeta one, in the DFT code (3 atoms): 3 s on 4 vCPUs (AMD EPYC).", "CCSD(T) in a triple-zeta basis, and MP2 in a quadruple-zeta one, in the DFT code, 2 runs (7 to 11 atoms): 24 to 654 s each on 8 vCPUs (AMD EPYC).", "search for the saddle point, with the learned potential OrbMol-v2 (18 atoms): 164 s on 4 vCPUs (Intel Xeon).", "PBE0-D3(BJ) saddle search and vibrations, in the DFT code (18 atoms): 237 s on 8 vCPUs (AMD EPYC).", "CCSD(T) in a triple-zeta basis, and MP2 in a quadruple-zeta one, in the DFT code (18 atoms): 660 s on 32 vCPUs (AMD EPYC)."]}